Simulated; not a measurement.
{"formula": "Ti2Nb4C3As3", "space_group": "C2/c", "property": "Bader charges", "method": {"name": "r²SCAN, with Bader's analysis of the density", "program": "our DFT code", "known_error": "In our tests on over 100 crystals, our DFT code's and VASP's mean charges of an element differed by 0.01 e in the median, and by about 0.3 e at most, in perchlorates, where our DFT code's match a calculation with all the electrons."}, "notes": ["A Bader charge is not an oxidation state: in a salt it's usually smaller, and in an alloy it also counts how the atoms share the space.", "Our own script averages the atoms' charges, and gives any maximum of the density on a bond between two like atoms of a non-metal or metalloid to those atoms.", "Electrons between the atoms, as in an electride, count as an atom's unless the density has a maximum there."], "values": {"mean_charges_e": {"Ti": 1.57, "Nb": 1.51, "C": -1.91, "As": -1.15}, "mean_basin_volumes_Å3": {"Ti": 9.0, "Nb": 12.5, "C": 12.6, "As": 20.6}}, "structure": {"cell": {"a": 9.9, "b": 5.721, "c": 12.288, "beta": 105.57}, "sites": [["Ti", "8f", 0.0506, 0.0826, 0.9046], ["Nb", "8f", 0.1149, 0.4151, 0.0955], ["Nb", "8f", 0.2191, 0.4173, 0.4047], ["C", "4c", 0.25, 0.25, 0], ["C", "8f", 0.0814, 0.2438, 0.5], ["As", "4e", 0, 0.593, 0.25], ["As", "8f", 0.1619, 0.0787, 0.2499]], "relaxed_in": "r²SCAN", "starting_structure": "a calculated one from the Open Quantum Materials Database"}, "ground_state": {"method": "r²SCAN", "program": "our DFT code", "energy_above_hull_meV_per_atom": 0, "magnetic_order": "none"}, "run_times": {"this_property": ["Our DFT code, r²SCAN single point with Bader charges (24 atoms, 288 k-points): 47 s on 16 vCPUs (Intel Xeon)."]}}